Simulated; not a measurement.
{"formula": "Sr2V3O8(OH)", "space_group": "P2_1/m", "property": "magnetic ground state among collinear orders", "method": {"name": "r²SCAN+U (U = 1 eV on V)", "program": "dft", "known_error": "On oxides and halides with a U in our tests, it told rightly whether a magnet has a net moment or is an antiferromagnet in 158 of 184, missed measured ordered moments by 0.3 μB on average, and gave an order to 10 of 11 that really have none. Its competing phases and elements may have used one too. Put on one zero, their energies agreed within 0.13 meV per atom in nine of ten, but about one magnetic run in fifty ended in another state."}, "notes": ["The moments are spins alone, and a site's is that within a sphere whose radius is about 0.4 of its atom's shortest bond.", "A label such as V1 counts that element's sites, in the structure's order.", "In our tests on oxides, the gap in r²SCAN with a U missed measured ones by 0.5 eV on average, and was about as often too wide as too narrow."], "caution": "Some of these results are doubtful; see the notes after them.", "values": {"magnetic_order": "antiferromagnetic", "kind_of_order_is_decided_in_this_method": true, "net_moment_μB_per_formula_unit": 0.0, "site_moments_μB": {"V1": [1.5, -1.5]}, "list_of_orders": [{"order": "spins opposed in all of the V1–V1 pairs at 3.07 Å, all at 7.59 Å and none at 8.78 Å", "energy_meV_per_magnetic_atom": -10.7}, {"order": "spins opposed in all of the V1–V1 pairs at 3.07 Å, all at 7.59 Å and all at 8.78 Å", "energy_meV_per_magnetic_atom": -10.7}, {"order": "spins opposed in all of the V1–V1 pairs at 3.07 Å, none at 7.59 Å and all at 8.78 Å", "energy_meV_per_magnetic_atom": -10.7}, {"order": "the ground state's order (spins opposed in all of the V1–V1 pairs at 3.07 Å, none at 7.59 Å and none at 8.78 Å)", "energy_meV_per_magnetic_atom": -10.7}, {"order": "parallel spins", "energy_meV_per_magnetic_atom": 0}]}, "structure": {"cell": {"a": 7.611, "b": 6.116, "c": 8.773, "beta": 111.88}, "sites": [["Sr", "2e", 0.2628, 0.25, 0.7514], ["Sr", "2e", 0.6712, 0.25, 0.5902], ["V", "2a", 0, 0, 0], ["V", "2e", 0.0393, 0.25, 0.3407], ["V", "2e", 0.4434, 0.25, 0.1761], ["O", "2e", 0.1953, 0.25, 0.0575], ["O", "2e", 0.2705, 0.25, 0.4553], ["O", "2e", 0.5471, 0.25, 0.0375], ["O", "2e", 0.8183, 0.25, 0.9205], ["O", "2e", 0.9247, 0.25, 0.4701], ["O", "4f", 0.0144, 0.5117, 0.7801], ["O", "4f", 0.4889, 0.527, 0.7003], ["H", "2e", 0.7135, 0.25, 0.9621]], "relaxed_in": "r²SCAN+U (U = 1 eV on V)", "starting_structure": "a measured one from the Crystallography Open Database"}, "ground_state": {"method": "r²SCAN+U", "program": "dft", "energy_above_hull_meV_per_atom": 0}, "notes_on_the_results": {"notes": ["By their coarse meshes of k-points, the list's energies can be several meV off.", "Spins are opposed in all of the V1–V1 pairs at 3.06 Å. The spins form alternating (010) layers, 3.1 Å apart.", "This is the lowest state found from 13 collinear starts. The list's distances and energies, per magnetic atom, are from rougher runs with fewer k-points, on the structure relaxed from parallel spins. With the two compared states relaxed and with the full k-points, this state lies 12.5 meV per magnetic atom below parallel spins. The list leaves out further states, from −5.4 up. The atoms that count as magnetic here are 1/3 of the V.", "The electrons with a U may settle in several states, and this is the lowest that a search found in this cell."]}}